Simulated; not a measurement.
{"formula": "Cs3SmP2S8", "space_group": "P2_1/c", "property": "surface energy and band edges", "of": {"face": "(0 0 1)", "termination": "Cs, with S at 0.67 Å beneath it as cut"}, "method": {"name": "r²SCAN+rVV10 on a slab, with HSE06 for the band edges that are marked so", "program": "our DFT code", "known_error": "In our tests on ten faces, ionisation energies were on average 0.4 eV off in HSE06 and 0.8 in r²SCAN, and up to 1.1 and 1.7 too low (MgO), and seven faces' affinities 0.3 and 0.4 eV off on average, and up to 0.9 and 1.2; the surface energy is untested."}, "notes": ["The band edges are the crystal's own, and leave out the face's states in the gap.", "The cut breaks 19.0 Cs–S (3.61 to 4.14 Å) and 1.9 Cs–P (3.76 Å) bonds per nm², for the two new faces together.", "The band edges leave out the 4f levels of Sm, which may really lie in the gap and set the ionisation energy or the affinity.", "The slab is bare and stoichiometric. A learned potential (PET-OMat) chose its cut and starting positions, from which r²SCAN+rVV10 relaxed it, with its middle held. A reconstruction may have been missed.", "The remaining notes are on the crystal's structure and ground state.", "Sm is calculated as trivalent, with its 4f electrons held in the core, so their moment and levels are left out. Its PAW file is pslibrary's, regenerated with an added f projector that was set by agreement with VASP.", "Sm's empty 4f level may really lie below the conduction band, and narrow the gap.", "The gap in r²SCAN+rVV10 is usually too narrow, unless a real 4f level lies inside it."], "structure": {"cell": {"a": 15.267, "b": 6.894, "c": 19.723, "beta": 130.1}, "sites": [["Cs", "4e", 0.055, 0.2455, 0.1047], ["Cs", "4e", 0.1573, 0.2391, 0.3786], ["Cs", "4e", 0.4207, 0.7457, 0.5242], ["Sm", "4e", 0.3508, 0.7329, 0.7278], ["P", "4e", 0.1894, 0.7421, 0.2741], ["P", "4e", 0.3448, 0.2266, 0.1265], ["S", "4e", 0.0875, 0.7469, 0.1389], ["S", "4e", 0.1128, 0.736, 0.327], ["S", "4e", 0.2383, 0.5089, 0.5684], ["S", "4e", 0.2493, 0.0279, 0.5906], ["S", "4e", 0.2897, 0.5126, 0.8138], ["S", "4e", 0.2943, 0.5063, 0.3116], ["S", "4e", 0.4437, 0.2503, 0.5908], ["S", "4e", 0.4557, 0.1675, 0.2601]], "relaxed_in": "r²SCAN+rVV10", "starting_structure": "a calculated one from the Materials Project", "slab": {"atoms": 112, "thickness_A": 30.2, "surface_cell": {"a": 6.89, "b": 15.27, "gamma": 90.0}}}, "values": {"surface_energy_J_per_m2": 0.22, "ionisation_energy_eV": 4.22, "electron_affinity_eV": 1.72, "ionisation_energy_hse06_eV": 4.63, "electron_affinity_hse06_eV": 1.41, "gap_at_face_eV": 2.39, "filled_surface_states_above_valence_top_eV": 0.1, "tensile_surface_stress_averaged_over_directions_N_per_m": 0.1, "outer_atoms_move_out_from_slab_middle_A": {"Cs": -0.09}}, "ground_state": {"method": "r²SCAN+rVV10", "program": "our DFT code", "energy_above_hull_meV_per_atom": 0, "magnetic_order_without_4f_moments": "none"}, "run_times": {"this_property": ["The learned potential PET-OMat, first guess at the structure, which DFT may not use (56 atoms): 19 s on 4 vCPUs (AMD EPYC).", "The learned potential PET-OMat, screening and relaxations of candidate slabs, 4 runs: from 2.0 min (at most 128 atoms, 1 face) to 16 min (at most 128 atoms, 13 faces) on 16 vCPUs, summing to 28 min.", "Our DFT code, r²SCAN+rVV10 relaxation in a fixed cell, 8 runs (cell with vacuum): from 57 s (56 atoms, 6 k-points, 5 steps) to 6.8 min (168 atoms, 3 k-points, 7 steps) on 16 vCPUs (Intel Xeon), summing to 22 min.", "Our DFT code, r²SCAN+rVV10 single point, 15 runs: from 17 s (56 atoms, 12 k-points) to 4.0 min (168 atoms, 3 k-points, cell with vacuum) on 16 vCPUs (Intel Xeon), summing to 18 min.", "Our DFT code, r²SCAN+rVV10 single point with band energies, 6 runs: from 21 s (56 atoms, 9 k-points, bands at 1 k-point) to 13 min (168 atoms, 3 k-points, bands at 11 k-points, cell with vacuum) on 16 vCPUs (Intel Xeon), summing to 30 min.", "Our DFT code, HSE06 single point with band energies (56 atoms, 4 k-points, bands at 1 k-point): 6.2 min on 32 vCPUs (Intel Xeon).", "Our DFT code, HSE06 single point, 4 runs (2 k-points, cell with vacuum): from 47 min (56 atoms) to 99 min (112 atoms) on 32 vCPUs (Intel Xeon), summing to 4.7 h.", "Together these used 179 vCPU-hours.", "These runs were for 4 cuts of its faces together."]}}